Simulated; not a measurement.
{"formula": "SiSe2", "space_group": "Ibam", "property": "the gap in a hybrid made for molecules, with unscreened exchange at long range", "method": {"name": "a long-range corrected hybrid, starting from the crystal as relaxed in r²SCAN+rVV10", "program": "dft", "settings": {"hybrid": "LC-wPBE"}, "run_in": "LC-ωPBE", "as_run": ["The DFT code calculated the crystal as relaxed in r²SCAN+rVV10, with no atom moved, in LC-ωPBE, which has no exact exchange at short range and 100% at long range, on PBE."], "in_general": "CAM-B3LYP (Yanai et al., 2004) and LC-ωPBE (Vydrov and Scuseria, 2006) lack a crystal's screening. Spin–orbit coupling and zero-point motion are left out. Allowing for those, in our tests CAM-B3LYP's gaps were 1 to 3 eV too wide in semiconductors and main-group oxides, and LC-ωPBE's 4 to 5, reaching 5 and 7 with partly filled d shells. CAM-B3LYP was within about 1 eV in alkali halides and alkaline-earth fluorides. The DFT code gives the levels and the moments. Our own scripts find the band edges, taking levels between the k-mesh's points from a like hybrid of shorter range."}, "notes": ["The DFT code calculated the crystal as relaxed in r²SCAN+rVV10, with no atom moved, in LC-ωPBE, which has no exact exchange at short range and 100% at long range, on PBE."], "values": {"band_gap_by_LC-ωPBE_in_eV": 7.63}, "structure": {"cell": {"a": 5.999, "b": 9.57, "c": 5.849}, "sites": [["Si", "4a", 0, 0, 0.25], ["Se", "8j", 0.2146, 0.1244, 0]], "relaxed_in": "r²SCAN+rVV10", "starting_structure": "a measured one from the Crystallography Open Database"}, "notes_on_the_results": {"notes": ["Band gap (LC-ωPBE): 7.63 eV, indirect, from a point near k = (0.6, 0, 0) to the zone-boundary point k = (0, 1, 0). The least direct gap is 7.90 eV, at the zone-boundary point k = (0, 1, 0). r²SCAN+rVV10's own gap is 2.01 eV, and its least direct gap is 2.22 eV. Here k is in the reciprocal axes of the conventional cell."]}, "run_times": {"this_calculation": ["LC-ωPBE single point (6 atoms, 4×4×4 k-mesh): 14 s on 16 vCPUs (AMD EPYC).", "The DFT code, double-range-separated hybrid single point with band energies (6 atoms, 4×4×4 k-mesh, bands at 2 k-points): 47 s on 16 vCPUs (Intel Xeon).", "Together these used 16 vCPU-minutes."]}}